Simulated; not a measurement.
{"formula": "SrCuAu11", "space_group": "C2/m", "property": "optical response and colour of a metal", "method": {"name": "r²SCAN", "program": "dft", "known_error": "In our tests on 21 metals, its reflectance near 633 nm missed the measured one by 4 percentage points in the median, but by 19 to 28 in copper, TiN and AuAl₂, and in an earlier test by 38 in VN."}, "notes": ["The spectrum is that of independent particles, without local fields or spin–orbit coupling. The free electrons' damping isn't calculated, but taken as 0.1 eV. The transitions between bands are smeared by 0.1 eV, and their lifetimes, which would smooth peaks and dips, are left out.", "A reflectance is a flat surface's at normal incidence, and the colour is that of its mirror reflection in daylight. They and ε are means over polarisations. The film is free-standing and has that mean ε, and the sunlight is AM1.5G. The sphere is far smaller than the wavelength, and a value for a range is a mean over photon energy.", "r²SCAN puts the filled d bands of Au too high, so any transitions from them begin too low, in a true metal by some tenths of an eV.", "The lowest plasmon is taken as the first energy at which ε₁ rises through zero with an ε₂ under 2, or under 5 if that zero is sharp."], "structure": {"cell": {"a": 5.583, "b": 13.335, "c": 7.089, "beta": 111.87}, "sites": [["Sr", "2a", 0, 0, 0], ["Cu", "2d", 0, 0.5, 0.5], ["Au", "2c", 0, 0, 0.5], ["Au", "4e", 0.25, 0.25, 0], ["Au", "8j", 0.099, 0.3936, 0.2217], ["Au", "8j", 0.1887, 0.1698, 0.3553]], "relaxed_in": "r²SCAN", "starting_structure": "a calculated one from the Alexandria database"}, "values": {"unscreened_plasma_energy_of_free_electrons_eV": 5.18, "least_unscreened_plasma_energy_over_polarisations_eV": 4.66, "polarisation_of_plasmon_and_onset": "in the direction in which the crystal conducts best", "lowest_plasmon_eV": null, "interband_onset_eV": null, "reflectance_percent": {"450 nm": 47, "550 nm": 61, "633 nm": 70, "650 nm": 72}, "permittivity_at_633_nm": {"ε1": -10, "ε2": 9.8}, "interband_ε2": {"0.5 eV": 90, "0.75 eV": 55, "1 eV": 38, "1.25 eV": 28, "1.5 eV": 18, "2 eV": 9.5, "3 eV": 8.3, "5 eV": 5.1}, "plasmonic_quality_−ε1/ε2_at_633_nm": 1.0, "colour_CIELAB": {"L*": 82, "a*": 3, "b*": 13, "C*": 13}, "sunlight_absorbed_by_an_opaque_piece_percent": 30, "daylight_through_a_10_nm_film_percent": 39, "width_of_hyperbolic_range_eV": 0.0, "absorption_of_a_small_sphere_in_water_um2_per_um3": {"400 to 700 nm": 27, "700 to 1350 nm": 3.5}, "mean_interband_ε2_from_800_to_2500_nm": 42}, "ground_state": {"method": "r²SCAN", "program": "dft", "energy_above_hull_meV_per_atom": 10, "magnetic_order": "none"}, "notes_on_the_results": {"notes": ["The free electrons' plasma energy is 5.18 eV (5.6 along c, 5.2 along b and 4.7 perpendicular to the bc plane). The plasmon is given for light polarised in the direction in which the crystal conducts best. That polarisation's ε₁ first rises through zero at 6.08 eV, but with an ε₂ of 3.4 that is too damped to count as a plasmon. With such a loss a zero counts only if its width is under a fifth of its energy, and this one's width is more than that energy. That polarisation has no plasmon up to 23 eV.", "For light polarised in the direction in which the crystal conducts best, the ε₂ of the transitions between bands is already over 1 at 0.3 eV, the lowest energy that is looked at, so no onset is given.", "At 633 nm, by axis, ε is −12 + 8.2i perpendicular to the ab plane, −11 + 7.4i along b and −7.5 + 14i along a. Depending on the polarisation, the reflectance runs from 61 to 74%, a contrast of 13 points.", "The absorption of a small sphere of it in water has no strong, clear peak between 0.5 and 5 eV, but rises to 88 μm² per μm³ by 5 eV. The sphere's plasmon needs ε₁ near −3.5 and a small ε₂.", "From 6.08 eV to 6.72 eV, ε₁ is negative for one polarisation and positive for another. But to count as hyperbolic it has to be larger in size than ε₂ in both, and no such range is 0.05 eV wide. Within that stretch it comes nearest at 6.39 eV, where ε is −0.26 + 3.1i at 12° from a and 0.27 + 3.3i at 10° from c."]}, "run_times": {"this_property": ["r²SCAN single point with independent-particle optics (13 atoms, 288 k-points, 198 bands, k·p interpolation between the k-points): 91 s on 16 vCPUs (AMD EPYC)."]}}